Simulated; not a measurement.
{"property": "XPS core-level shifts at a defect", "host": "β-Ga₂O₃", "formula": "Ga2O3", "space_group": "C2/m", "defect": "Ti on a site of Ga", "symbol": "Ti_Ga(+1)", "charge": 1, "series": ["Core-level shifts of the host's atoms around a guest on a site of Ga in β-Ga₂O₃"], "method": "Every value is calculated by DFT, and not measured, in the plane-wave PAW program VASP 6.6.1. The cell has 170 sites, on a lattice from r²SCAN in our DFT code, with one mean-value k-point, a cutoff of 410 eV, a finer grid for the density than usual and the PAW files Ga_d_GW, O and Ti_sv. The start is the lowest state of this charge in an earlier search of many sites, shapes and spins, in r²SCAN and HSE06. Its relaxation is in the meta-GGA r²SCAN, as a closed shell. That state's bonds, charges and core levels are used to choose at most three atoms, within 5.5 Å of the defect. On that structure, r²SCAN, the screened hybrid HSE06 and the GGA PBEsol give each one's binding energy as the difference of two total energies (ΔSCF), without and with a whole core hole. Its electron leaves the cell, the valence electrons relax, and the atoms and the other core electrons are held. The hole has no spin, and there is no spin–orbit coupling. Such an energy holds a constant of the PAW file, so only its shift is given, from a reference in the same supercell. Our own code aligns each cell with the perfect one by its far atoms' core levels, and takes out the potential of a charged defect's images, as Kumagai and Oba's point charges (Phys. Rev. B 89, 195205) in the crystal's calculated static permittivity. Bader charges are from critic2, with the smooth valence density summed in the whole density's basins, so they can differ from all-electron ones. The warm-ups start from neutral atoms' density, which in a charged cell draws a harmless warning from VASP's mixer (BRMIX).", "definitions": "A positive shift is to a higher binding energy. It's that between two peaks of one sample, with one Fermi level, in the limit of few defects. A defect that moves the Fermi level also moves all the peaks together, which isn't counted. A charged defect's own potential is counted, with no screening by free carriers or by a nearby defect of the other sign. The initial-state part is from the Kohn–Sham core level in the ground state, and the screening part is the rest, which is negative where the electrons screen the hole better than at the reference. The final state is the one that an SCF with a closed shell reached, and there are no satellites, widths or intensities. Few atoms lie beside a dilute defect, so a shift doesn't show that its peak could be seen. A small v is a vacancy.", "lab_check": "This method missed its lab check, whose mark was a mean miss of 25%. On 36 shifts of a host's atom with one or two known bonds changed, r²SCAN's mean miss was 0.63 eV, or 56% of the measured shifts' mean size (59% in HSE06 and 52% in PBEsol). Of the 34 that were measured at 0.3 eV or more, it gave 33 the right sign and 1 almost no shift, but it gave the smaller shift of Si–H in silicon the wrong sign. All are lines of O, C, Si, Ge or As, so no metal's line was checked, and none was measured at a lone defect in a bulk crystal. They are of the same bond at a surface, at an interface or in a film, where its strain, screening and charge differ. Our shift was too large in 13 of the 14 where our defect was charged (mostly O–H), and too small in 15 of the 22 where it was neutral. On 6 shifts between two forms of a guest, mostly in heavily doped or implanted samples, r²SCAN's mean miss was 2.55 eV (89%), with every sign right. Most of that miss is from two shifts in SiO₂ between forms of opposite charge, which it made about 2.5 times too large.", "known_error": "In our tests in r²SCAN, a cell about twice as large moved 35 shifts at 16 charged defects by a mean 0.02 eV (1.5% of their mean size) and at most 0.08, and 12 shifts at 6 neutral ones by a mean 0.04 eV (6%) and at most 0.15, at a deep defect in silicon. A cutoff of 600 eV with harder PAW files for the light elements moved 20 shifts by a mean 0.01 eV (0.7%). Like atoms' core levels in the perfect cells differ by up to 0.04 eV, and mostly by under 0.01, so a shift of under 0.1 eV means little. Searching 61 defects again, with three times the random moves, found a lower state at 7 of their 183 stable charges (4%).", "notes": ["Ti's own line isn't given, as this defect is the reference for Ti's other forms in this crystal."], "lines": [{"line": "O 1s", "atom": "O3", "which": "the O whose bonds the defect changes most, or one of several such, which is on or near a site of its own, 1.9 Å from the nearest part of the defect", "neighbours_in_r²SCAN": "2 Ga at 1.87 to 2.03 Å and 1 Ti at 1.88 Å", "Bader_charge_in_r²SCAN_e": -1.23, "against": "the line of O on the same kind of site in the perfect crystal", "shift_eV": {"r²SCAN": 0.69, "HSE06": 0.74, "PBEsol": 0.64}, "shift_from_the_mean_line_of_all_its_sites_eV": {"r²SCAN": 0.47, "HSE06": 0.51, "PBEsol": 0.42}, "agreement_between_methods": "The three methods agree on the sign. They span 0.10 eV, or 14% of their mean size.", "parts_in_r²SCAN_eV": {"initial_state": 0.98, "screening": -0.29}, "alignment_and_images_included_in_r²SCAN_eV": 0.32, "reference_sites_in_r²SCAN": [{"share": 0.33, "neighbours": "4 Ga at 1.87 to 2.08 Å", "Bader_charge_e": -1.31, "shift_from_the_mean_eV": 0.1}, {"share": 0.33, "neighbours": "3 Ga at 1.84 to 1.94 Å", "Bader_charge_e": -1.3, "shift_from_the_mean_eV": 0.12}, {"is_this_atom's": true, "share": 0.33, "neighbours": "3 Ga at 1.84 to 1.94 Å", "Bader_charge_e": -1.3, "shift_from_the_mean_eV": -0.22}]}, {"line": "Ga 2p", "atom": "Ga12", "which": "of the Ga at and around the defect, the one with the largest initial-state shift, which is on or near a site of its own, 3.3 Å from the nearest part of the defect", "neighbours_in_r²SCAN": "4 O at 1.82 to 1.87 Å", "Bader_charge_in_r²SCAN_e": 1.92, "against": "the line of Ga on the same kind of site in the perfect crystal", "shift_eV": {"r²SCAN": 0.49, "HSE06": 0.5, "PBEsol": 0.47}, "shift_from_the_mean_line_of_all_its_sites_eV": {"r²SCAN": 0.53, "HSE06": 0.54, "PBEsol": 0.54}, "agreement_between_methods": "The three methods agree on the sign. They span 0.03 eV, or 6% of their mean size.", "parts_in_r²SCAN_eV": {"initial_state": 0.53, "screening": -0.04}, "alignment_and_images_included_in_r²SCAN_eV": 0.31, "reference_sites_in_r²SCAN": [{"is_this_atom's": true, "share": 0.5, "neighbours": "4 O at 1.84 to 1.87 Å", "Bader_charge_e": 1.91, "shift_from_the_mean_eV": 0.04}, {"share": 0.5, "neighbours": "6 O at 1.94 to 2.08 Å", "Bader_charge_e": 2.0, "shift_from_the_mean_eV": -0.04}]}], "structure_in_r²SCAN": {"shape": "One Ti lies on a 6-fold site of Ga, with 6 O at 1.88 to 2.10 Å. The site of Ga that holds Ti is of kind 2 of 2, which has 6 O at 1.94 to 2.08 Å in the perfect crystal.", "largest_force_eV_per_Å": 0.03, "triplet_above_the_closed_shell_at_this_structure_and_k_point_eV": 3.52, "nearest_and_most_shifted_atoms": {"columns": "atom, x, y and z (Å from the defect's middle), Bader charge (e), and initial-state shift (eV; Ga 2p and O 1s) from its own site in the perfect crystal, or for one of the defect's own atoms from its reference", "rows": ["Ti1 0.000 0.000 0.000 +2.35 –", "O2 -0.320 -1.486 1.109 -1.23 +0.98", "O3 -0.320 1.485 1.112 -1.23 +0.98", "O4 1.904 0.001 0.265 -1.25 +0.83", "O5 -1.887 -0.001 -0.714 -1.30 +0.46", "O6 0.168 1.496 -1.457 -1.31 +0.45", "O7 0.170 -1.497 -1.457 -1.31 +0.44", "Ga8 0.006 3.081 -0.092 +2.00 +0.51", "Ga9 0.010 -3.083 -0.097 +2.00 +0.51", "Ga10 -1.737 -1.529 -2.163 +2.00 +0.37", "Ga11 -1.737 1.533 -2.164 +2.00 +0.37", "Ga12 0.120 -1.527 2.930 +1.92 +0.53", "Ga13 0.121 1.527 2.933 +1.92 +0.53", "Ga14 -3.272 0.001 0.566 +1.91 +0.34", "O15 1.112 0.000 3.152 -1.30 +0.41", "Ga16 2.931 1.537 0.563 +1.91 +0.46"]}, "primitive_cell_Å": ["0.0000 3.0398 0.0000", "-1.3888 0.0000 5.6410", "6.1283 -1.5199 0.0022"], "supercell_matrix": [[-2, -2, -1], [-4, 1, 0], [1, -1, -2]], "nearest_image_Å": 12.6}, "run_times": ["r²SCAN relaxation in VASP, with core levels and a triplet's single point (170 atoms): 1,975 s on 16 vCPUs (AMD EPYC).", "r²SCAN relaxation of the perfect cell in VASP, with core levels (170 atoms): 1,010 s on 16 vCPUs (AMD EPYC).", "r²SCAN single point in VASP, and its Bader charges in critic2, 2 runs (170 atoms): 614 to 809 s each on 16 vCPUs (AMD EPYC).", "r²SCAN single points without a core hole and with each, in VASP, from a semilocal warm-up, 3 runs (170 atoms): 1,215 to 2,180 s each on 16 vCPUs (AMD EPYC, Intel Xeon).", "HSE06 single point without a core hole, in VASP, from a semilocal warm-up, 2 runs (170 atoms): 2,408 to 2,731 s each on 16 vCPUs (AMD EPYC, Intel Xeon).", "HSE06 single point with a core hole, in VASP, from a semilocal warm-up, 7 runs (170 atoms): 2,048 to 3,300 s each on 16 vCPUs (AMD EPYC, Intel Xeon).", "PBEsol single points without a core hole and with each, in VASP, from a semilocal warm-up, 3 runs (170 atoms): 679 to 935 s each on 16 vCPUs (AMD EPYC).", "PBEsol single point without a core hole, in VASP, from a semilocal warm-up (170 atoms): 371 s on 16 vCPUs (AMD EPYC)."]}